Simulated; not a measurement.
{"formula": "CuGa3P2Se2", "space_group": "P-4m2", "property": "vacancy", "of": {"defect": "P vacancy", "charge": 0}, "method": {"name": "r²SCAN supercell, relaxed in a fixed cell", "program": "dft", "known_error": "In 25 pure metals the vacancy's energy was 0.3 eV from the measured one on average and up to 1.1 eV off, and five vacancies other than O's in compounds with a gap were 0.2 to 1.1 eV too low; no alloy or metallic compound was checked, and of magnetic compounds only two oxides, whose O vacancies were 0.3 and 0.9 eV too high."}, "notes": ["It is in a supercell of 64 atoms that repeats every 11.0 Å.", "In the compound the chemical potential of P is at most its element's, and wherever it is lower, the vacancy costs less by as much.", "This functional tends to spread holes that may really be localised, with a distortion and a deep level, and no starting structure was made to localise a single one.", "Only the neutral defect was calculated, though in a crystal with a gap a charged one may cost less.", "The remaining notes are on the crystal's structure and ground state.", "r²SCAN puts Cu's and Ag's filled d levels too high, so such a compound's gap is typically 0.6 to 1.1 eV too narrow, and can close."], "structure": {"cell": {"a": 3.884, "c": 11.143}, "sites": [["Cu", "1a", 0, 0, 0], ["Ga", "1d", 0, 0, 0.5], ["Ga", "2f", 0.5, 0.5, 0.2578], ["P", "2g", 0, 0.5, 0.3783], ["Se", "2g", 0, 0.5, 0.8745]], "relaxed_in": "r²SCAN", "starting_structure": "a calculated one, made by putting other elements into a structure from the Materials Project or the Crystallography Open Database and relaxing it with the learned potential PET-OMat"}, "values": {"formation_energy_with_its_atom_put_in_its_element_eV": 3.47, "the_same_with_no_atom_moved_eV": 4.12, "element_as": "black P (space group Cmce; measured enthalpies usually start from red P or else from white P, which lies higher)", "change_of_net_moment_muB": null}, "ground_state": {"method": "r²SCAN", "program": "dft", "energy_above_hull_meV_per_atom": 8, "magnetic_order": "none"}, "notes_on_the_results": {"notes": ["Relaxing moves the nearest atoms: 4 Ga by 0.26 to 0.41 Å inwards. The distances that shorten by 0.4 Å or more, to under 3.6 Å, are 2 Ga–Ga from 3.85 to 2.79 Å and 1 Ga–Ga from 3.88 to 3.45 Å.", "It has no moment in this cell, where both spins share an odd number of electrons equally, though a lone vacancy would have at least one unpaired. The crystal's gap in r²SCAN is 0.85 eV, and the vacancy leaves 1.0 holes in the valence band or near it. Further empty levels lie down to about 0.2 eV under the conduction band, and its filled levels lie in the valence band or near it, so any electrons that it frees lie that low, which doesn't rule out a deep donor. Electrons or holes crowd the band of so small a cell, and an estimate of that, 0.18 eV, has been taken off the energy. Even so, the vacancy's energy can lie 0.5 eV from a lone one's.", "A learned potential (PET-OMat) gave DFT its first guess. It also pushed the atoms around this vacancy to look for other minima, and the lowest that it reached in that way led DFT to the form that counts. Such a search can miss a still lower one. Also relaxed: the same site from its first guess, 0.33 eV higher (its largest move is Ga's 0.32 Å and its highest filled level lies about 0.2 eV above the valence band)."]}, "run_times": {"this_property": ["The learned potential PET-OMat, relaxations of a supercell with a vacancy (63 atoms, 1 defect position): 39 s on 16 vCPUs (AMD EPYC).", "r²SCAN relaxation in a fixed cell, 6 runs (8 k-points): from 42 s (64 atoms, 5 steps) to 65 s (63 atoms, spin-polarised, 4 steps) on 16 vCPUs (AMD EPYC), summing to 5.2 min.", "r²SCAN single point, 8 runs (63 atoms): from 22 s (8 k-points) to 69 s (36 k-points) on 16 vCPUs (AMD EPYC), summing to 7.4 min.", "r²SCAN single point, 2 runs (8 atoms): 8 s (64 k-points) and 17 s (288 k-points) on 4 vCPUs (Intel Xeon).", "Together these used 3.6 vCPU-hours.", "Its runs, timed or not, include those on the perfect crystal, but not any shared ones behind its element's energy."]}}